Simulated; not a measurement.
{"formula": "NbNiGe", "space_group": "Pnma", "property": "core-level shift in X-ray photoemission", "of": {"line": "Ni 2p", "reference": "NiAl, in space group 221"}, "method": {"name": "r²SCAN without spin–orbit coupling, with a core electron lifted to the Fermi level on one atom in a supercell of 48 atoms, and the valence electrons relaxed (ΔSCF). Our own script subtracts the reference crystal's result", "program": "VASP 6.6.1", "known_error": "In our tests on 43 lines of metals it missed the measured shifts by 0.3 eV on average, and Pd's and Pt's in intermetallics were about 0.6 too high."}, "notes": ["A positive shift is a higher binding energy than the reference's. The initial-state part is from the level's depth in the ground state, and the screening part is positive where the hole is screened less well than in the reference. Satellites, vibrations and surfaces are left out.", "The level's depth is from the crystal's own cell, and the screening part from two runs of the supercell with the same settings, with the hole and without. There the hole's atom is a species of its own, and the others may have softer PAW files.", "The reference was calculated at its measured structure."], "values": {"binding_energy_from_the_fermi_level_eV": 852.66, "binding_energy_shift_eV": -0.14, "initial_state_part_eV": 0.03, "screening_part_eV": -0.17, "counted_from": "the Fermi level", "reference_counted_from": "the Fermi level"}, "structure": {"cell": {"a": 6.295, "b": 3.756, "c": 7.173}, "sites": [["Nb", "4c", 0.0168, 0.25, 0.1768], ["Ni", "4c", 0.1592, 0.25, 0.5704], ["Ge", "4c", 0.2826, 0.25, 0.8847]], "relaxed_in": "r²SCAN", "starting_structure": "a calculated one from the Materials Project"}, "ground_state": {"method": "r²SCAN", "program": "our DFT code", "energy_above_hull_meV_per_atom": 0, "magnetic_order": "none"}, "run_times": {"this_property": ["VASP, r²SCAN ground state with its core levels, 2 runs: 33 s (2 atoms, 8,788 k-points) and 6.3 min (12 atoms, 540 k-points) on 16 vCPUs (Intel Xeon).", "VASP, r²SCAN ΔSCF core-level binding energy from a ground state and a core-hole run, 2 runs: 3.7 min (32 atoms, 4×4×4 k-mesh) and 35 min (48 atoms, 45 k-points) on 16 vCPUs (AMD EPYC).", "Together these used 12 vCPU-hours.", "Its runs, timed or not, include those on its reference."]}}